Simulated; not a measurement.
{"material": "amorphous Ta₀.₈Ca₀.₂O₂.₂ on GaN", "family": "amorphous insulators on GaN and silicon carbide", "design": {"channel": "GaN", "host": "Ta", "guest": "Ca", "share": 0.2, "nitrogen": 0}, "what": "one periodic stack of amorphous Ta₀.₈Ca₀.₂O₂.₂ and GaN(0001), with two interfaces", "formula": "Ca7Ga120Ta28H18N120O86", "method": "Quenched from the melt with the learned potential PET-MAD, and partly relaxed in r²SCAN with the channel's inner planes held. The barriers use this stack's line-up, HSE06 edges for the channel, and dielectric-dependent PBE0 edges for the vibrating glass. The channel is two mirrored halves, whose backs are capped with hydrogen and face each other across a gap.", "check_against_measurements": {"summary": "Barriers for holes were compared with 18 photoemission values from three groups, mostly of simple oxides on GaN. A change of insulator within one group's values was 0.63 eV off, against 1.03 eV for predicting no change, but among the metal oxides alone it was hardly better than predicting no change. Barriers for electrons failed the same check (1.6 eV off, no better than no change), and oxynitrides, the interface's own dipole and the other properties are unchecked.", "properties": {"barrier for holes": {"bar": "missed, with an error in a change of 0.63 eV, where 0.5 was allowed and predicting no change gives 1.03", "least_change_taken_as_resolved": "0.65 eV"}}, "failed": {"barrier for electrons": "an error in a change of 1.63 eV, against a bar of 0.50 and 1.60 for predicting no change"}}, "known_limit": "Against 12 measured cases on GaN and SiC, ten of this method's conduction edges were within about 0.8 eV, as often high as low. MgO's was about 3 eV too low, and that of an oxide of Al and Ti 1.5 eV too high. So a change in the barrier for electrons between insulators was no better than predicting none.", "caveats": ["By our own rule, a cell is partly crystallised if its cations' strongest Bragg peak is over half a perfect crystal's. Glassy ones have 0.15 to 0.4 of it, and some lie between.", "The hybrid's gaps of these glasses can miss those of real films by about 2 eV either way. Silica's is 9.9 eV against a measured 8.9 (Afanas'ev and Stesmans, 2000), and MgO's barriers on GaN are 2.3 eV for holes and 0.1 for electrons, against a measured 1.2 and 2.8 (Supardan and colleagues, 2019)."], "against_photoemission": "This very pair wasn't compared. In the check's Ta₂O₅ on GaN, the insulator's conduction edge over the channel's valence edge is 0.78 eV above one group's measured value, and the barrier for holes is 0.44 eV above one group's measured value. This design may miss by another amount.", "quench_ps": 13.8, "partly_crystallised": false, "strongest_bragg_peak_of_the_cations": 0.327, "barriers_ev": {"electrons": 1.074, "holes": 1.386}, "r2scan_gap_at_one_k_point_ev": 2.424, "largest_force_left_ev_angstrom": 0.824, "structure_from_learned_potential": {"lattice_angstrom": [[9.567, 5.524, 0.0], [-9.567, 5.524, 0.0], [0.0, 0.0, 48.568]], "sites_fractional": [["Ga", 0.9941, 0.4982, 0.5768], ["Ga", 0.1613, 0.8298, 0.5749], ["Ga", 0.9976, 0.9994, 0.577], ["Ga", 0.1608, 0.3294, 0.5764], ["Ga", 0.325, 0.6605, 0.5803], ["Ga", 0.3311, 0.1673, 0.5768], ["Ga", 0.4989, 0.5046, 0.5783], ["Ga", 0.6662, 0.8343, 0.577], ["Ga", 0.4965, 0.9972, 0.578], ["Ga", 0.6652, 0.3328, 0.5783], ["Ga", 0.8295, 0.6646, 0.5775], ["Ga", 0.8295, 0.1639, 0.5786], ["N", 0.1635, 0.6638, 0.5642], ["N", 0.3314, 0.9996, 0.5638], ["N", 0.1651, 0.1657, 0.5641], ["N", 0.3294, 0.4982, 0.565], ["N", 0.4938, 0.8277, 0.5662], ["N", 0.4991, 0.3358, 0.5657], ["N", 0.6656, 0.668, 0.5637], ["N", 0.8307, 0.9999, 0.5637], ["N", 0.6625, 0.1643, 0.5652], ["N", 0.8289, 0.4988, 0.5642], ["N", 0.9948, 0.8314, 0.5641], ["N", 0.9935, 0.33, 0.564], ["Ga", 0.1669, 0.6658, 0.5242], ["Ga", 0.3337, 0.0003, 0.524], ["Ga", 0.1665, 0.1666, 0.524], ["Ga", 0.3333, 0.5003, 0.5247], ["Ga", 0.4987, 0.832, 0.525], ["Ga", 0.5003, 0.3343, 0.5248], ["Ga", 0.6667, 0.667, 0.5241], ["Ga", 0.8329, 0.0003, 0.5241], ["Ga", 0.6665, 0.1664, 0.5247], ["Ga", 0.8328, 0.4999, 0.5242], ["Ga", 0.9987, 0.833, 0.524], ["Ga", 0.9986, 0.3324, 0.5242], ["N", 0.0, 0.5, 0.511], ["N", 0.1667, 0.8333, 0.511], ["N", 0.0, 0.0, 0.511], ["N", 0.1667, 0.3333, 0.511], ["N", 0.3333, 0.6667, 0.511], ["N", 0.3333, 0.1667, 0.511], ["N", 0.5, 0.5, 0.511], ["N", 0.6667, 0.8333, 0.511], ["N", 0.5, 0.0, 0.511], ["N", 0.6667, 0.3333, 0.511], ["N", 0.8333, 0.6667, 0.511], ["N", 0.8333, 0.1667, 0.511], ["Ga", 0.0, 0.5, 0.4707], ["Ga", 0.1667, 0.8333, 0.4707], ["Ga", 0.0, 0.0, 0.4707], ["Ga", 0.1667, 0.3333, 0.4707], ["Ga", 0.3333, 0.6667, 0.4707], ["Ga", 0.3333, 0.1667, 0.4707], ["Ga", 0.5, 0.5, 0.4707], ["Ga", 0.6667, 0.8333, 0.4707], ["Ga", 0.5, 0.0, 0.4707], ["Ga", 0.6667, 0.3333, 0.4707], ["Ga", 0.8333, 0.6667, 0.4707], ["Ga", 0.8333, 0.1667, 0.4707], ["N", 0.1667, 0.6667, 0.4576], ["N", 0.3333, 1.0, 0.4576], ["N", 0.1667, 0.1667, 0.4576], ["N", 0.3333, 0.5, 0.4576], ["N", 0.5, 0.8333, 0.4576], ["N", 0.5, 0.3333, 0.4576], ["N", 0.6667, 0.6667, 0.4576], ["N", 0.8333, 1.0, 0.4576], ["N", 0.6667, 0.1667, 0.4576], ["N", 0.8333, 0.5, 0.4576], ["N", 0.0, 0.8333, 0.4576], ["N", 1.0, 0.3333, 0.4576], ["Ga", 0.1667, 0.6667, 0.4173], ["Ga", 0.3333, 1.0, 0.4173], ["Ga", 0.1667, 0.1667, 0.4173], ["Ga", 0.3333, 0.5, 0.4173], ["Ga", 0.5, 0.8333, 0.4173], ["Ga", 0.5, 0.3333, 0.4173], ["Ga", 0.6667, 0.6667, 0.4173], ["Ga", 0.8333, 1.0, 0.4173], ["Ga", 0.6667, 0.1667, 0.4173], ["Ga", 0.8333, 0.5, 0.4173], ["Ga", 0.0, 0.8333, 0.4173], ["Ga", 1.0, 0.3333, 0.4173], ["N", 0.0, 0.5, 0.4041], ["N", 0.1667, 0.8333, 0.4041], ["N", 0.0, 0.0, 0.4041], ["N", 0.1667, 0.3333, 0.4041], ["N", 0.3333, 0.6667, 0.4041], ["N", 0.3333, 0.1667, 0.4041], ["N", 0.5, 0.5, 0.4041], ["N", 0.6667, 0.8333, 0.4041], ["N", 0.5, 0.0, 0.4041], ["N", 0.6667, 0.3333, 0.4041], ["N", 0.8333, 0.6667, 0.4041], ["N", 0.8333, 0.1667, 0.4041], ["Ga", 0.0, 0.5, 0.3638], ["Ga", 0.1667, 0.8333, 0.3638], ["Ga", 0.0, 0.0, 0.3638], ["Ga", 0.1667, 0.3333, 0.3638], ["Ga", 0.3333, 0.6667, 0.3638], ["Ga", 0.3333, 0.1667, 0.3638], ["Ga", 0.5, 0.5, 0.3638], ["Ga", 0.6667, 0.8333, 0.3638], ["Ga", 0.5, 0.0, 0.3638], ["Ga", 0.6667, 0.3333, 0.3638], ["Ga", 0.8333, 0.6667, 0.3638], ["Ga", 0.8333, 0.1667, 0.3638], ["N", 0.1667, 0.6667, 0.3506], ["N", 0.3333, 1.0, 0.3506], ["N", 0.1667, 0.1667, 0.3506], ["N", 0.3333, 0.5, 0.3506], ["N", 0.5, 0.8333, 0.3506], ["N", 0.5, 0.3333, 0.3506], ["N", 0.6667, 0.6667, 0.3506], ["N", 0.8333, 1.0, 0.3506], ["N", 0.6667, 0.1667, 0.3506], ["N", 0.8333, 0.5, 0.3506], ["N", 0.0, 0.8333, 0.3506], ["N", 1.0, 0.3333, 0.3506], ["H", 0.3333, 1.0, 0.3296], ["H", 0.1667, 0.1667, 0.3296], ["H", 0.3333, 0.5, 0.3296], ["H", 0.5, 0.8333, 0.3296], ["H", 0.6667, 0.6667, 0.3296], ["H", 0.6667, 0.1667, 0.3296], ["H", 0.8333, 0.5, 0.3296], ["H", 0.0, 0.8333, 0.3296], ["H", 1.0, 0.3333, 0.3296], ["Ga", 0.0008, 0.4979, 0.0008], ["Ga", 0.1639, 0.832, 0.0013], ["Ga", 0.9974, 0.9999, 0.0008], ["Ga", 0.1675, 0.3316, 0.9999], ["Ga", 0.3324, 0.6672, 0.0012], ["Ga", 0.3336, 0.1668, 0.9996], ["Ga", 0.5004, 0.5012, 0.9998], ["Ga", 0.6644, 0.8317, 0.0013], ["Ga", 0.4989, 0.0012, 0.0011], ["Ga", 0.6675, 0.3328, 0.9996], ["Ga", 0.8329, 0.6713, 0.9958], ["Ga", 0.8332, 0.1642, 0.0019], ["N", 0.165, 0.665, 0.0138], ["N", 0.3309, 0.0004, 0.0136], ["N", 0.1667, 0.1646, 0.0132], ["N", 0.3329, 0.5004, 0.0133], ["N", 0.4989, 0.8349, 0.0139], ["N", 0.5014, 0.3343, 0.0127], ["N", 0.6675, 0.6651, 0.0131], ["N", 0.8301, 0.9975, 0.0143], ["N", 0.6655, 0.1668, 0.0138], ["N", 0.8331, 0.5036, 0.0114], ["N", 0.9973, 0.8317, 0.0127], ["N", 0.0024, 0.3316, 0.0139], ["Ga", 0.1665, 0.6663, 0.0537], ["Ga", 0.333, 0.0005, 0.0536], ["Ga", 0.1669, 0.1663, 0.0533], ["Ga", 0.3334, 0.4999, 0.0534], ["Ga", 0.5002, 0.8338, 0.0538], ["Ga", 0.5004, 0.3336, 0.0531], ["Ga", 0.6675, 0.666, 0.053], ["Ga", 0.8329, 0.9996, 0.054], ["Ga", 0.6665, 0.1669, 0.0537], ["Ga", 0.833, 0.5014, 0.0524], ["Ga", 0.9987, 0.8323, 0.053], ["Ga", 0.001, 0.3333, 0.0537], ["N", 0.0, 0.5, 0.0667], ["N", 0.1667, 0.8333, 0.0667], ["N", 0.0, 0.0, 0.0667], ["N", 0.1667, 0.3333, 0.0667], ["N", 0.3333, 0.6667, 0.0667], ["N", 0.3333, 0.1667, 0.0667], ["N", 0.5, 0.5, 0.0667], ["N", 0.6667, 0.8333, 0.0667], ["N", 0.5, 0.0, 0.0667], ["N", 0.6667, 0.3333, 0.0667], ["N", 0.8333, 0.6667, 0.0667], ["N", 0.8333, 0.1667, 0.0667], ["Ga", 0.0, 0.5, 0.1069], ["Ga", 0.1667, 0.8333, 0.1069], ["Ga", 0.0, 0.0, 0.1069], ["Ga", 0.1667, 0.3333, 0.1069], ["Ga", 0.3333, 0.6667, 0.1069], ["Ga", 0.3333, 0.1667, 0.1069], ["Ga", 0.5, 0.5, 0.1069], ["Ga", 0.6667, 0.8333, 0.1069], ["Ga", 0.5, 0.0, 0.1069], ["Ga", 0.6667, 0.3333, 0.1069], ["Ga", 0.8333, 0.6667, 0.1069], ["Ga", 0.8333, 0.1667, 0.1069], ["N", 0.1667, 0.6667, 0.1201], ["N", 0.3333, 1.0, 0.1201], ["N", 0.1667, 0.1667, 0.1201], ["N", 0.3333, 0.5, 0.1201], ["N", 0.5, 0.8333, 0.1201], ["N", 0.5, 0.3333, 0.1201], ["N", 0.6667, 0.6667, 0.1201], ["N", 0.8333, 1.0, 0.1201], ["N", 0.6667, 0.1667, 0.1201], ["N", 0.8333, 0.5, 0.1201], ["N", 0.0, 0.8333, 0.1201], ["N", 1.0, 0.3333, 0.1201], ["Ga", 0.1667, 0.6667, 0.1604], ["Ga", 0.3333, 1.0, 0.1604], ["Ga", 0.1667, 0.1667, 0.1604], ["Ga", 0.3333, 0.5, 0.1604], ["Ga", 0.5, 0.8333, 0.1604], ["Ga", 0.5, 0.3333, 0.1604], ["Ga", 0.6667, 0.6667, 0.1604], ["Ga", 0.8333, 1.0, 0.1604], ["Ga", 0.6667, 0.1667, 0.1604], ["Ga", 0.8333, 0.5, 0.1604], ["Ga", 0.0, 0.8333, 0.1604], ["Ga", 1.0, 0.3333, 0.1604], ["N", 0.0, 0.5, 0.1736], ["N", 0.1667, 0.8333, 0.1736], ["N", 0.0, 0.0, 0.1736], ["N", 0.1667, 0.3333, 0.1736], ["N", 0.3333, 0.6667, 0.1736], ["N", 0.3333, 0.1667, 0.1736], ["N", 0.5, 0.5, 0.1736], ["N", 0.6667, 0.8333, 0.1736], ["N", 0.5, 0.0, 0.1736], ["N", 0.6667, 0.3333, 0.1736], ["N", 0.8333, 0.6667, 0.1736], ["N", 0.8333, 0.1667, 0.1736], ["Ga", 0.0, 0.5, 0.2139], ["Ga", 0.1667, 0.8333, 0.2139], ["Ga", 0.0, 0.0, 0.2139], ["Ga", 0.1667, 0.3333, 0.2139], ["Ga", 0.3333, 0.6667, 0.2139], ["Ga", 0.3333, 0.1667, 0.2139], ["Ga", 0.5, 0.5, 0.2139], ["Ga", 0.6667, 0.8333, 0.2139], ["Ga", 0.5, 0.0, 0.2139], ["Ga", 0.6667, 0.3333, 0.2139], ["Ga", 0.8333, 0.6667, 0.2139], ["Ga", 0.8333, 0.1667, 0.2139], ["N", 0.1667, 0.6667, 0.2271], ["N", 0.3333, 1.0, 0.2271], ["N", 0.1667, 0.1667, 0.2271], ["N", 0.3333, 0.5, 0.2271], ["N", 0.5, 0.8333, 0.2271], ["N", 0.5, 0.3333, 0.2271], ["N", 0.6667, 0.6667, 0.2271], ["N", 0.8333, 1.0, 0.2271], ["N", 0.6667, 0.1667, 0.2271], ["N", 0.8333, 0.5, 0.2271], ["N", 0.0, 0.8333, 0.2271], ["N", 1.0, 0.3333, 0.2271], ["H", 0.3333, 1.0, 0.2481], ["H", 0.1667, 0.1667, 0.2481], ["H", 0.3333, 0.5, 0.2481], ["H", 0.5, 0.8333, 0.2481], ["H", 0.6667, 0.6667, 0.2481], ["H", 0.6667, 0.1667, 0.2481], ["H", 0.8333, 0.5, 0.2481], ["H", 0.0, 0.8333, 0.2481], ["H", 1.0, 0.3333, 0.2481], ["O", 0.9679, 0.1223, 0.7172], ["O", 0.7683, 0.6581, 0.8146], ["O", 0.9899, 0.154, 0.6656], ["Ta", 0.1237, 0.4633, 0.6334], ["O", 0.1336, 0.2367, 0.854], ["O", 0.3753, 0.0016, 0.9172], ["O", 0.8089, 0.6538, 0.6156], ["Ta", 0.8491, 0.8652, 0.9376], ["O", 0.6573, 0.9304, 0.724], ["Ta", 0.6399, 0.047, 0.694], ["O", 0.7092, 0.9903, 0.6665], ["O", 0.1957, 0.1983, 0.9098], ["Ta", 0.5046, 0.1643, 0.9359], ["Ta", 0.3201, 0.6882, 0.7805], ["O", 0.9895, 0.4676, 0.9636], ["O", 0.3117, 0.2764, 0.7526], ["O", 0.054, 0.8894, 0.7963], ["Ta", 0.7053, 0.5282, 0.8465], ["O", 0.8386, 0.6888, 0.7084], ["Ta", 0.8684, 0.3948, 0.8808], ["O", 0.524, 0.5558, 0.6147], ["O", 0.2207, 0.7405, 0.9086], ["O", 0.8154, 0.1362, 0.6163], ["Ca", 0.6929, 0.522, 0.9147], ["O", 0.4867, 0.3099, 0.919], ["Ta", 0.3863, 0.8104, 0.881], ["O", 0.1773, 0.82, 0.9636], ["O", 0.4866, 0.5049, 0.9617], ["O", 0.6913, 0.8437, 0.6157], ["O", 0.3154, 0.0412, 0.7651], ["O", 0.7282, 0.4584, 0.6718], ["Ta", 0.8521, 0.3238, 0.9428], ["O", 0.831, 0.8473, 0.6575], ["Ca", 0.251, 0.9599, 0.8235], ["O", 0.4412, 0.8879, 0.6891], ["O", 0.5811, 0.9606, 0.8762], ["O", 0.0659, 0.9877, 0.7446], ["O", 0.1741, 0.4469, 0.671], ["O", 0.3819, 0.676, 0.7419], ["O", 0.5779, 0.3828, 0.7227], ["O", 0.3251, 0.1461, 0.6151], ["O", 0.6739, 0.3106, 0.9607], ["O", 0.3493, 0.6931, 0.9631], ["O", 0.6969, 0.3869, 0.8727], ["O", 0.7296, 0.1532, 0.8031], ["O", 0.8101, 0.6581, 0.8729], ["Ta", 0.9925, 0.5284, 0.7445], ["Ca", 0.3177, 0.4636, 0.8462], ["O", 0.7797, 0.9861, 0.922], ["O", 0.9805, 0.6843, 0.7563], ["O", 0.5248, 0.4803, 0.8488], ["Ta", 0.1103, 0.1916, 0.7458], ["O", 0.305, 0.1205, 0.7109], ["Ca", 0.343, 0.5518, 0.7032], ["O", 0.832, 0.1771, 0.9647], ["O", 0.3643, 0.1919, 0.9615], ["O", 0.9254, 0.3522, 0.6588], ["O", 0.4682, 0.8045, 0.92], ["O", 0.7551, 0.4181, 0.8196], ["O", 0.8857, 0.0374, 0.8728], ["O", 0.0361, 0.2032, 0.7775], ["Ta", 0.4384, 0.2183, 0.741], ["Ta", 0.3209, 0.3255, 0.9365], ["O", 0.6022, 0.1646, 0.6666], ["O", 0.0085, 0.4769, 0.7093], ["Ta", 0.5061, 0.6708, 0.9382], ["O", 0.8311, 0.7001, 0.9578], ["O", 0.5669, 0.6241, 0.723], ["O", 0.6786, 0.3301, 0.6162], ["O", 0.9897, 0.0138, 0.6142], ["Ca", 0.9216, 0.1654, 0.8249], ["O", 0.4633, 0.9807, 0.616], ["Ta", 0.7175, 0.2979, 0.7908], ["O", 0.305, 0.5734, 0.8078], ["Ta", 0.8562, 0.8233, 0.796], ["O", 0.7571, 0.7969, 0.7626], ["O", 0.1976, 0.3209, 0.9629], ["O", 0.5074, 0.0901, 0.7225], ["O", 0.1383, 0.3292, 0.6142], ["O", 0.376, 0.6573, 0.8677], ["O", 0.4734, 0.0041, 0.9631], ["Ta", 0.6679, 0.5508, 0.6998], ["O", 0.159, 0.356, 0.7214], ["O", 0.865, 0.4746, 0.9165], ["O", 0.6644, 0.1757, 0.9167], ["O", 0.5866, 0.5983, 0.6699], ["O", 0.1993, 0.8263, 0.7258], ["Ta", 0.3319, 0.9629, 0.7027], ["O", 0.2755, 0.6206, 0.6178], ["Ta", 0.7445, 0.327, 0.6507], ["Ta", 0.31, 0.9858, 0.6298], ["O", 0.1394, 0.5441, 0.7638], ["O", 0.8194, 0.2238, 0.8615], ["O", 0.5466, 0.2546, 0.7755], ["O", 0.2415, 0.8035, 0.7881], ["O", 0.6474, 0.8038, 0.9639], ["O", 0.9785, 0.9067, 0.9092], ["Ta", 0.0766, 0.0905, 0.8791], ["O", 0.5243, 0.8102, 0.781], ["O", 0.8074, 0.213, 0.7041], ["O", 0.6622, 0.7069, 0.9176], ["O", 0.9209, 0.2795, 0.9092], ["O", 0.004, 0.5437, 0.8635], ["Ta", 0.5881, 0.7772, 0.7466], ["O", 0.2519, 0.9547, 0.6674], ["O", 0.9857, 0.4862, 0.6145], ["O", 0.162, 0.8402, 0.6129], ["O", 0.8426, 0.3724, 0.7606], ["O", 0.8361, 0.9434, 0.8164], ["O", 0.2847, 0.8521, 0.8565], ["Ca", 0.0513, 0.7638, 0.8822], ["Ta", 0.0031, 0.2922, 0.6937], ["Ta", 0.1426, 0.8817, 0.7609], ["O", 0.3733, 0.4979, 0.9181], ["Ta", 0.3177, 0.8306, 0.9415], ["O", 0.1255, 0.9795, 0.8595], ["Ta", 0.8656, 0.0249, 0.6385], ["Ta", 0.7566, 0.0783, 0.8921], ["O", 0.966, 0.9894, 0.964], ["Ta", 0.6834, 0.6858, 0.6347], ["Ca", 0.9369, 0.9209, 0.6993]]}, "structure_after_r2scan": {"lattice_angstrom": [[9.567, 5.524, 0.0], [-9.567, 5.524, 0.0], [0.0, 0.0, 48.568]], "sites_fractional": [["Ga", 0.9921, 0.4944, 0.5783], ["Ga", 0.1613, 0.8292, 0.5756], ["Ga", 0.9973, 0.9983, 0.5777], ["Ga", 0.1621, 0.3287, 0.5764], ["Ga", 0.3239, 0.6589, 0.5802], ["Ga", 0.3306, 0.1656, 0.5772], ["Ga", 0.4998, 0.5042, 0.5782], ["Ga", 0.6667, 0.833, 0.5778], ["Ga", 0.4959, 0.9963, 0.5786], ["Ga", 0.6644, 0.3313, 0.5771], ["Ga", 0.8306, 0.664, 0.5768], ["Ga", 0.8301, 0.1618, 0.5798], ["N", 0.1608, 0.6611, 0.5649], ["N", 0.3313, 0.9983, 0.5639], ["N", 0.1645, 0.164, 0.5643], ["N", 0.3301, 0.4979, 0.565], ["N", 0.494, 0.8269, 0.5667], ["N", 0.4977, 0.3344, 0.5655], ["N", 0.6664, 0.6679, 0.5636], ["N", 0.8308, 0.999, 0.5643], ["N", 0.6633, 0.1618, 0.5654], ["N", 0.8306, 0.4982, 0.564], ["N", 0.9961, 0.8317, 0.5642], ["N", 0.994, 0.3289, 0.5646], ["Ga", 0.166, 0.6653, 0.5246], ["Ga", 0.3337, 0.0001, 0.5241], ["Ga", 0.1663, 0.1662, 0.5241], ["Ga", 0.3333, 0.5003, 0.5247], ["Ga", 0.4989, 0.8321, 0.5253], ["Ga", 0.4998, 0.334, 0.5247], ["Ga", 0.6668, 0.6672, 0.5241], ["Ga", 0.833, 0.0003, 0.5245], ["Ga", 0.6666, 0.1656, 0.5249], ["Ga", 0.8336, 0.5001, 0.5241], ["Ga", 0.9991, 0.8334, 0.5241], ["Ga", 0.9984, 0.3324, 0.5246], ["N", 0.0, 0.5, 0.511], ["N", 0.1667, 0.8333, 0.511], ["N", 0.0, 0.0, 0.511], ["N", 0.1667, 0.3333, 0.511], ["N", 0.3333, 0.6667, 0.511], ["N", 0.3333, 0.1667, 0.511], ["N", 0.5, 0.5, 0.511], ["N", 0.6667, 0.8333, 0.511], ["N", 0.5, 0.0, 0.511], ["N", 0.6667, 0.3333, 0.511], ["N", 0.8333, 0.6667, 0.511], ["N", 0.8333, 0.1667, 0.511], ["Ga", 0.0, 0.5, 0.4707], ["Ga", 0.1667, 0.8333, 0.4707], ["Ga", 0.0, 0.0, 0.4707], ["Ga", 0.1667, 0.3333, 0.4707], ["Ga", 0.3333, 0.6667, 0.4707], ["Ga", 0.3333, 0.1667, 0.4707], ["Ga", 0.5, 0.5, 0.4707], ["Ga", 0.6667, 0.8333, 0.4707], ["Ga", 0.5, 0.0, 0.4707], ["Ga", 0.6667, 0.3333, 0.4707], ["Ga", 0.8333, 0.6667, 0.4707], ["Ga", 0.8333, 0.1667, 0.4707], ["N", 0.1667, 0.6667, 0.4576], ["N", 0.3333, 1.0, 0.4576], ["N", 0.1667, 0.1667, 0.4576], ["N", 0.3333, 0.5, 0.4576], ["N", 0.5, 0.8333, 0.4576], ["N", 0.5, 0.3333, 0.4576], ["N", 0.6667, 0.6667, 0.4576], ["N", 0.8333, 1.0, 0.4576], ["N", 0.6667, 0.1667, 0.4576], ["N", 0.8333, 0.5, 0.4576], ["N", 0.0, 0.8333, 0.4576], ["N", 1.0, 0.3333, 0.4576], ["Ga", 0.1667, 0.6667, 0.4173], ["Ga", 0.3333, 1.0, 0.4173], ["Ga", 0.1667, 0.1667, 0.4173], ["Ga", 0.3333, 0.5, 0.4173], ["Ga", 0.5, 0.8333, 0.4173], ["Ga", 0.5, 0.3333, 0.4173], ["Ga", 0.6667, 0.6667, 0.4173], ["Ga", 0.8333, 1.0, 0.4173], ["Ga", 0.6667, 0.1667, 0.4173], ["Ga", 0.8333, 0.5, 0.4173], ["Ga", 0.0, 0.8333, 0.4173], ["Ga", 1.0, 0.3333, 0.4173], ["N", 0.0, 0.5, 0.4041], ["N", 0.1667, 0.8333, 0.4041], ["N", 0.0, 0.0, 0.4041], ["N", 0.1667, 0.3333, 0.4041], ["N", 0.3333, 0.6667, 0.4041], ["N", 0.3333, 0.1667, 0.4041], ["N", 0.5, 0.5, 0.4041], ["N", 0.6667, 0.8333, 0.4041], ["N", 0.5, 0.0, 0.4041], ["N", 0.6667, 0.3333, 0.4041], ["N", 0.8333, 0.6667, 0.4041], ["N", 0.8333, 0.1667, 0.4041], ["Ga", 0.0, 0.5, 0.3638], ["Ga", 0.1667, 0.8333, 0.3638], ["Ga", 0.0, 0.0, 0.3638], ["Ga", 0.1667, 0.3333, 0.3638], ["Ga", 0.3333, 0.6667, 0.3638], ["Ga", 0.3333, 0.1667, 0.3638], ["Ga", 0.5, 0.5, 0.3638], ["Ga", 0.6667, 0.8333, 0.3638], ["Ga", 0.5, 0.0, 0.3638], ["Ga", 0.6667, 0.3333, 0.3638], ["Ga", 0.8333, 0.6667, 0.3638], ["Ga", 0.8333, 0.1667, 0.3638], ["N", 0.1667, 0.6667, 0.3506], ["N", 0.3333, 1.0, 0.3506], ["N", 0.1667, 0.1667, 0.3506], ["N", 0.3333, 0.5, 0.3506], ["N", 0.5, 0.8333, 0.3506], ["N", 0.5, 0.3333, 0.3506], ["N", 0.6667, 0.6667, 0.3506], ["N", 0.8333, 1.0, 0.3506], ["N", 0.6667, 0.1667, 0.3506], ["N", 0.8333, 0.5, 0.3506], ["N", 0.0, 0.8333, 0.3506], ["N", 1.0, 0.3333, 0.3506], ["H", 0.3333, 1.0, 0.3296], ["H", 0.1667, 0.1667, 0.3296], ["H", 0.3333, 0.5, 0.3296], ["H", 0.5, 0.8333, 0.3296], ["H", 0.6667, 0.6667, 0.3296], ["H", 0.6667, 0.1667, 0.3296], ["H", 0.8333, 0.5, 0.3296], ["H", 0.0, 0.8333, 0.3296], ["H", 1.0, 0.3333, 0.3296], ["Ga", 0.0014, 0.499, 0.9999], ["Ga", 0.1664, 0.8324, 0.0009], ["Ga", 0.0001, 0.0014, 0.0004], ["Ga", 0.17, 0.3333, 0.9998], ["Ga", 0.3349, 0.6672, 0.0012], ["Ga", 0.3354, 0.1677, 0.9995], ["Ga", 0.5027, 0.502, 0.0006], ["Ga", 0.6672, 0.833, 0.0014], ["Ga", 0.5008, 0.0014, 0.001], ["Ga", 0.6686, 0.333, 0.9996], ["Ga", 0.836, 0.6729, 0.9969], ["Ga", 0.8351, 0.166, 0.0008], ["N", 0.1666, 0.6649, 0.0134], ["N", 0.333, 0.0011, 0.0133], ["N", 0.1692, 0.1664, 0.013], ["N", 0.335, 0.501, 0.0135], ["N", 0.501, 0.8355, 0.0138], ["N", 0.5029, 0.3343, 0.0128], ["N", 0.6698, 0.6665, 0.0135], ["N", 0.8329, 0.0, 0.0139], ["N", 0.6676, 0.1673, 0.0136], ["N", 0.8342, 0.5035, 0.0115], ["N", 0.0014, 0.8343, 0.0129], ["N", 0.0041, 0.3335, 0.0132], ["Ga", 0.1665, 0.6661, 0.0535], ["Ga", 0.3331, 0.0005, 0.0534], ["Ga", 0.1671, 0.1666, 0.0532], ["Ga", 0.3334, 0.4999, 0.0535], ["Ga", 0.5004, 0.8339, 0.0537], ["Ga", 0.5006, 0.3335, 0.0531], ["Ga", 0.6677, 0.6663, 0.0533], ["Ga", 0.8333, 0.0001, 0.0537], ["Ga", 0.6668, 0.1669, 0.0535], ["Ga", 0.8332, 0.5013, 0.0525], ["Ga", 0.9995, 0.833, 0.0531], ["Ga", 0.001, 0.3335, 0.0533], ["N", 0.0, 0.5, 0.0667], ["N", 0.1667, 0.8333, 0.0667], ["N", 0.0, 0.0, 0.0667], ["N", 0.1667, 0.3333, 0.0667], ["N", 0.3333, 0.6667, 0.0667], ["N", 0.3333, 0.1667, 0.0667], ["N", 0.5, 0.5, 0.0667], ["N", 0.6667, 0.8333, 0.0667], ["N", 0.5, 0.0, 0.0667], ["N", 0.6667, 0.3333, 0.0667], ["N", 0.8333, 0.6667, 0.0667], ["N", 0.8333, 0.1667, 0.0667], ["Ga", 0.0, 0.5, 0.1069], ["Ga", 0.1667, 0.8333, 0.1069], ["Ga", 0.0, 0.0, 0.1069], ["Ga", 0.1667, 0.3333, 0.1069], ["Ga", 0.3333, 0.6667, 0.1069], ["Ga", 0.3333, 0.1667, 0.1069], ["Ga", 0.5, 0.5, 0.1069], ["Ga", 0.6667, 0.8333, 0.1069], ["Ga", 0.5, 0.0, 0.1069], ["Ga", 0.6667, 0.3333, 0.1069], ["Ga", 0.8333, 0.6667, 0.1069], ["Ga", 0.8333, 0.1667, 0.1069], ["N", 0.1667, 0.6667, 0.1201], ["N", 0.3333, 1.0, 0.1201], ["N", 0.1667, 0.1667, 0.1201], ["N", 0.3333, 0.5, 0.1201], ["N", 0.5, 0.8333, 0.1201], ["N", 0.5, 0.3333, 0.1201], ["N", 0.6667, 0.6667, 0.1201], ["N", 0.8333, 1.0, 0.1201], ["N", 0.6667, 0.1667, 0.1201], ["N", 0.8333, 0.5, 0.1201], ["N", 0.0, 0.8333, 0.1201], ["N", 1.0, 0.3333, 0.1201], ["Ga", 0.1667, 0.6667, 0.1604], ["Ga", 0.3333, 1.0, 0.1604], ["Ga", 0.1667, 0.1667, 0.1604], ["Ga", 0.3333, 0.5, 0.1604], ["Ga", 0.5, 0.8333, 0.1604], ["Ga", 0.5, 0.3333, 0.1604], ["Ga", 0.6667, 0.6667, 0.1604], ["Ga", 0.8333, 1.0, 0.1604], ["Ga", 0.6667, 0.1667, 0.1604], ["Ga", 0.8333, 0.5, 0.1604], ["Ga", 0.0, 0.8333, 0.1604], ["Ga", 1.0, 0.3333, 0.1604], ["N", 0.0, 0.5, 0.1736], ["N", 0.1667, 0.8333, 0.1736], ["N", 0.0, 0.0, 0.1736], ["N", 0.1667, 0.3333, 0.1736], ["N", 0.3333, 0.6667, 0.1736], ["N", 0.3333, 0.1667, 0.1736], ["N", 0.5, 0.5, 0.1736], ["N", 0.6667, 0.8333, 0.1736], ["N", 0.5, 0.0, 0.1736], ["N", 0.6667, 0.3333, 0.1736], ["N", 0.8333, 0.6667, 0.1736], ["N", 0.8333, 0.1667, 0.1736], ["Ga", 0.0, 0.5, 0.2139], ["Ga", 0.1667, 0.8333, 0.2139], ["Ga", 0.0, 0.0, 0.2139], ["Ga", 0.1667, 0.3333, 0.2139], ["Ga", 0.3333, 0.6667, 0.2139], ["Ga", 0.3333, 0.1667, 0.2139], ["Ga", 0.5, 0.5, 0.2139], ["Ga", 0.6667, 0.8333, 0.2139], ["Ga", 0.5, 0.0, 0.2139], ["Ga", 0.6667, 0.3333, 0.2139], ["Ga", 0.8333, 0.6667, 0.2139], ["Ga", 0.8333, 0.1667, 0.2139], ["N", 0.1667, 0.6667, 0.2271], ["N", 0.3333, 1.0, 0.2271], ["N", 0.1667, 0.1667, 0.2271], ["N", 0.3333, 0.5, 0.2271], ["N", 0.5, 0.8333, 0.2271], ["N", 0.5, 0.3333, 0.2271], ["N", 0.6667, 0.6667, 0.2271], ["N", 0.8333, 1.0, 0.2271], ["N", 0.6667, 0.1667, 0.2271], ["N", 0.8333, 0.5, 0.2271], ["N", 0.0, 0.8333, 0.2271], ["N", 1.0, 0.3333, 0.2271], ["H", 0.3333, 1.0, 0.2481], ["H", 0.1667, 0.1667, 0.2481], ["H", 0.3333, 0.5, 0.2481], ["H", 0.5, 0.8333, 0.2481], ["H", 0.6667, 0.6667, 0.2481], ["H", 0.6667, 0.1667, 0.2481], ["H", 0.8333, 0.5, 0.2481], ["H", 0.0, 0.8333, 0.2481], ["H", 1.0, 0.3333, 0.2481], ["O", 0.9883, 0.1199, 0.7197], ["O", 0.8023, 0.6895, 0.8069], ["O", 0.9959, 0.147, 0.6669], ["Ta", 0.1336, 0.4543, 0.6352], ["O", 0.1537, 0.2429, 0.8541], ["O", 0.3759, 0.9965, 0.9172], ["O", 0.8172, 0.6558, 0.6149], ["Ta", 0.8618, 0.8669, 0.9379], ["O", 0.6518, 0.9391, 0.7233], ["Ta", 0.6497, 0.0624, 0.6921], ["O", 0.7078, 0.9825, 0.6662], ["O", 0.1983, 0.2033, 0.911], ["Ta", 0.5063, 0.1606, 0.9356], ["Ta", 0.3397, 0.6789, 0.7766], ["O", 0.9836, 0.4754, 0.9623], ["O", 0.3362, 0.2838, 0.7543], ["O", 0.1141, 0.9135, 0.8011], ["Ta", 0.7372, 0.5563, 0.8379], ["O", 0.8837, 0.6621, 0.7111], ["Ta", 0.8684, 0.3953, 0.8783], ["O", 0.5292, 0.557, 0.6145], ["O", 0.2314, 0.733, 0.9085], ["O", 0.825, 0.1402, 0.6179], ["Ca", 0.6696, 0.5135, 0.9019], ["O", 0.4871, 0.3037, 0.9178], ["Ta", 0.3998, 0.8032, 0.8812], ["O", 0.1835, 0.8169, 0.9634], ["O", 0.4909, 0.5057, 0.9626], ["O", 0.695, 0.8419, 0.6164], ["O", 0.3497, 0.033, 0.7544], ["O", 0.773, 0.4781, 0.6678], ["Ta", 0.8477, 0.3289, 0.9418], ["O", 0.8322, 0.8384, 0.6597], ["Ca", 0.2941, 0.9917, 0.8305], ["O", 0.4448, 0.9088, 0.688], ["O", 0.591, 0.9587, 0.876], ["O", 0.084, 0.9949, 0.7545], ["O", 0.2027, 0.4399, 0.6704], ["O", 0.4092, 0.6511, 0.7405], ["O", 0.5838, 0.3927, 0.7176], ["O", 0.321, 0.142, 0.6153], ["O", 0.6709, 0.306, 0.9609], ["O", 0.3573, 0.6903, 0.963], ["O", 0.7099, 0.4003, 0.8645], ["O", 0.7906, 0.1977, 0.7946], ["O", 0.8331, 0.6735, 0.8664], ["Ta", 0.0163, 0.5866, 0.7349], ["Ca", 0.3363, 0.4654, 0.8425], ["O", 0.7892, 0.9862, 0.9211], ["O", 0.9951, 0.7215, 0.7626], ["O", 0.5543, 0.5023, 0.8417], ["Ta", 0.1322, 0.1957, 0.7483], ["O", 0.3092, 0.1333, 0.7104], ["Ca", 0.3787, 0.5221, 0.7019], ["O", 0.8357, 0.1851, 0.9636], ["O", 0.3669, 0.193, 0.9613], ["O", 0.9553, 0.3546, 0.66], ["O", 0.4779, 0.8015, 0.9199], ["O", 0.7919, 0.4459, 0.813], ["O", 0.8996, 0.0448, 0.872], ["O", 0.0716, 0.2338, 0.7789], ["Ta", 0.4572, 0.2284, 0.7392], ["Ta", 0.3284, 0.3281, 0.9373], ["O", 0.6526, 0.1909, 0.6632], ["O", 0.031, 0.4782, 0.7077], ["Ta", 0.5189, 0.6711, 0.9389], ["O", 0.8484, 0.7136, 0.9597], ["O", 0.6291, 0.6597, 0.7177], ["O", 0.6825, 0.3352, 0.6143], ["O", 0.9879, 0.007, 0.615], ["Ca", 0.943, 0.1769, 0.8233], ["O", 0.4607, 0.982, 0.6166], ["Ta", 0.7579, 0.3315, 0.7834], ["O", 0.3084, 0.551, 0.802], ["Ta", 0.9154, 0.853, 0.7877], ["O", 0.7986, 0.8334, 0.756], ["O", 0.2041, 0.3292, 0.9627], ["O", 0.5269, 0.1201, 0.7159], ["O", 0.1466, 0.3249, 0.6144], ["O", 0.3933, 0.6548, 0.8661], ["O", 0.4779, 0.0015, 0.9628], ["Ta", 0.7029, 0.5519, 0.6974], ["O", 0.1807, 0.3545, 0.7215], ["O", 0.8395, 0.4645, 0.9136], ["O", 0.6627, 0.1707, 0.9161], ["O", 0.599, 0.5784, 0.6683], ["O", 0.1838, 0.8107, 0.7247], ["Ta", 0.3297, 0.9692, 0.7046], ["O", 0.2685, 0.6169, 0.6173], ["Ta", 0.7878, 0.3495, 0.645], ["Ta", 0.3075, 0.985, 0.6312], ["O", 0.1551, 0.5934, 0.7573], ["O", 0.8236, 0.223, 0.86], ["O", 0.5722, 0.2621, 0.7717], ["O", 0.2885, 0.8173, 0.7886], ["O", 0.6571, 0.8079, 0.964], ["O", 0.9884, 0.9066, 0.9093], ["Ta", 0.0896, 0.0977, 0.8796], ["O", 0.5415, 0.8058, 0.779], ["O", 0.8266, 0.2094, 0.7051], ["O", 0.6762, 0.7055, 0.9185], ["O", 0.918, 0.2823, 0.9083], ["O", 0.0166, 0.543, 0.8637], ["Ta", 0.6152, 0.7884, 0.7443], ["O", 0.2508, 0.9598, 0.6691], ["O", 0.9733, 0.4644, 0.6166], ["O", 0.1621, 0.8394, 0.6137], ["O", 0.8656, 0.433, 0.7526], ["O", 0.8919, 0.9699, 0.8086], ["O", 0.2945, 0.8468, 0.858], ["Ca", 0.0667, 0.767, 0.8823], ["Ta", 0.0212, 0.2908, 0.6955], ["Ta", 0.1807, 0.8784, 0.7671], ["O", 0.395, 0.4997, 0.9171], ["Ta", 0.3236, 0.8265, 0.9415], ["O", 0.1521, 0.9916, 0.8626], ["Ta", 0.8685, 0.0203, 0.6406], ["Ta", 0.7675, 0.0813, 0.8919], ["O", 0.977, 0.0005, 0.9634], ["Ta", 0.6908, 0.6831, 0.6346], ["Ca", 0.93, 0.9025, 0.7065]]}, "definitions": "The barrier for holes is the channel's valence edge less the insulator's, and that for electrons is the insulator's conduction edge less the channel's. By our own rule, the glass's valence edge passes over one filled level for every 20 anions, which in oxides usually puts it 0.2 to 0.7 eV under the highest, and with nitrogen can put it further. Its conduction edge passes over up to as many empty levels that are spread over fewer than ten atoms.", "run_times": ["r²SCAN and HSE06 on the channel's crystal (4 atoms): 11 s on 16 vCPUs (Intel Xeon).", "melt, quench and vibrations of the glass with PET-MAD, 6 runs (96 atoms): 1,748 to 2,634 s each on 4 vCPUs (AMD EPYC).", "r²SCAN relaxation of the glass in the DFT code, 6 runs (96 atoms): 156 to 643 s each on 16 vCPUs (AMD EPYC, Intel Xeon).", "levels of the glass in the DFT code, once with HSE06 and twice with dielectric-dependent PBE0, 6 runs (96 atoms): 288 to 598 s each on 16 vCPUs (Intel Xeon).", "melt and quench of the insulator on the channel with PET-MAD, 10 runs (289 atoms): 1,158 to 1,967 s each on 16 vCPUs (AMD EPYC, Intel Xeon).", "r²SCAN relaxation of the stack in the DFT code, 10 runs (379 atoms): 460 to 1,231 s each on 16 vCPUs (AMD EPYC, Intel Xeon)."]}